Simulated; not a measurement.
{"formula": "SrCaAgZn", "space_group": "Amm2", "property": "orbital make-up of the electronic states", "method": {"name": "r²SCAN, with Löwdin's projections of the states", "program": "our DFT code", "known_error": "In our tests on 61 crystals, our DFT code and VASP agreed within 0.05 eV on a centre and 1 point on a share nine times in ten, but another choice of orbitals often changes a share by 10 to 60% of itself, and typically moves a centre by 0.1 eV, or by 0.3 for an early metal's d and 0.7 for a metal's p."}, "notes": ["Our DFT code projects the states on free atoms' orbitals, made orthogonal by Löwdin's method, and our own script averages over energy, so counts and shares are approximate.", "A shell's centre is the mean energy of the middle 80% of its filled states, over all its element's atoms, and its marks are the means around their 10% and 90% points. Its count includes its share of the bonds, so a formally empty shell has one too.", "In our tests against measurement (in arXiv:1505.05245 and arXiv:2007.11150), r²SCAN put the d states of Zn and Cd 1.6 to 3.2 eV too high.", "Energies are from the Fermi level, and states are counted down to −12 eV, or −17 for Zn 3d. A shell may have gaps between its marks, so its centre is a mean and needn't be a level. Weight in a distant band can pull a mark far out, and the centre too.", "Densities of states are of both spins, and are converged to about 5%, except beside narrow peaks and in dips. Those at the Fermi level are averaged over about 0.1 eV, so beside a steep edge they take in its tail.", "The empty d shells of Sr and Ca are projected on for the shares, and not for the counts.", "The d shells of Sr and Ca are wide enough to take in part of the neighbours' states, so their weight at the Fermi level can be too high."], "caution": "Some of these results are doubtful; see the notes after them.", "structure": {"cell": {"a": 4.555, "b": 4.364, "c": 11.721}, "sites": [["Sr", "2a", 0, 0, 0], ["Ca", "2b", 0.5, 0, 0.2854], ["Ag", "2b", 0.5, 0, 0.5893], ["Zn", "2a", 0, 0, 0.7139]], "relaxed_in": "r²SCAN", "starting_structure": "a calculated one from the Alexandria database"}, "values": {"filled_shells": {"Ag 4d": {"electrons_per_atom": 9.9, "centre_eV": -5.15, "lower_mark_eV": -5.5, "upper_mark_eV": -4.9}, "Zn 3d": {"electrons_per_atom": 10.0, "centre_eV": -7.42, "lower_mark_eV": -7.5, "upper_mark_eV": -7.4}}, "states_at_the_fermi_level_per_eV_per_atom": 0.62, "mean_states_per_eV_per_atom_in_ranges_from_the_fermi_level": {"−1.5 to 0 eV": 0.46, "−0.3 to 0 eV": 0.63, "0 to 0.3 eV": 0.7, "0 to 1.5 eV": 0.87}, "shares_at_the_fermi_level_percent": {"Sr 4d": 30, "Ca 3d": 22, "Ag 4d": 1, "the rest": 47}, "states_at_the_fermi_level_per_eV_per_atom_of_its_element": {"Sr 4d": 0.75, "Ca 3d": 0.54, "Ag 4d": 0.028, "Zn 3d": 0.005}}, "ground_state": {"method": "r²SCAN", "program": "our DFT code", "energy_above_hull_meV_per_atom": 24, "magnetic_order": "none"}, "notes_on_the_results": {"notes": ["Within 1.5 eV of the Fermi level the density of states, per eV and atom and averaged over about 0.1 eV, is highest (0.98) at +1.25 eV. Within 1.5 eV of the Fermi level it is lowest (0.22) at the lower end of that range.", "The rest of the states lies in shells that aren't named, such as most elements' outer s, or in no orbital, as between the atoms. At the Fermi level it is so large that the named shells are a poor description. Most metals' empty p shells aren't projected on, so their neighbours' counts and shares take in part of that weight."]}, "run_times": {"this_property": ["Our DFT code, r²SCAN single point with density of states, 2 runs (4 atoms, 648 k-points, 3,840-point k-mesh for the density of states): 22 to 26 s each on 16 vCPUs (AMD EPYC).", "Of these, the runs added for the analysis of the shells (methods run: r²SCAN) used 6.9 vCPU-minutes.", "Of these, the runs added for the analysis of the Fermi level (methods run: r²SCAN) used 5.9 vCPU-minutes.", "A calculation may also rest on runs that weren't added for it."]}}